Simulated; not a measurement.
{"formula": "Li4Cu3Cr3Te2O16", "space_group": "P1", "property": "electric field gradients and quadrupole couplings", "method": {"name": "r²SCAN+U (U = 3 eV on Cu and 1 eV on Cr)", "program": "dft", "known_error": "In our tests on 74 crystals, none a known magnet or with a U, 83 quadrupole couplings lay typically 10% from the measured ones, but small ones can be far off, and in four salts with nearly degenerate d orbitals Fe's Mössbauer splittings were mostly 1.6 to 3 times too large."}, "notes": ["The gradients are for atoms at rest. Vzz is the tensor's principal value of largest size. A coupling is the size of eQVzz/h, for the isotope's tabulated quadrupole moment Q (Stone, IAEA, INDC(NDS)-0833, 2021). A site's number counts its element's sites in the structure's order.", "Spin–orbit coupling is left out, which can move the gradients at and beside Te. In our tests it moved some heavy elements' by next to nothing, and Bi's in Bi₂Se₃ by over half.", "The gradients are those of the magnetic state, whose order, uneven filling of the orbitals or slight distortion can give a site a gradient or an asymmetry that the structure's symmetry forbids. Where it makes a site's atoms differ, the largest is given. An NQR line leaves out the hyperfine field of that order, which would split it.", "The remaining notes are on the crystal's structure and ground state.", "In our tests on ten oxides and oxychlorides of divalent Cu, the gap in r²SCAN with a U missed measured ones by 0.4 eV on average, and was from 1.0 too narrow to 0.4 too wide.", "r²SCAN+U can choose the wrong magnetic order, or give one to a crystal that really has none.", "With a U, an order of the d orbitals can distort a crystal far more than it really does."], "caution": "Some of these results are doubtful; see the notes after them.", "structure": {"cell": {"a": 5.814, "b": 5.881, "c": 9.634, "alpha": 92.2, "beta": 90.33, "gamma": 119.24}, "sites": [["Li", "1a", 0, 0, 0], ["Li", "1a", 0.0127, 0.0169, 0.5079], ["Li", "1a", 0.3476, 0.7104, 0.5729], ["Li", "1a", 0.6773, 0.3484, 0.0755], ["Cu", "1a", 0.1756, 0.3474, 0.2771], ["Cu", "1a", 0.3512, 0.1817, 0.7821], ["Cu", "1a", 0.8463, 0.1905, 0.7795], ["Cr", "1a", 0.1771, 0.8385, 0.2722], ["Cr", "1a", 0.6648, 0.8393, 0.2727], ["Cr", "1a", 0.8215, 0.6687, 0.7646], ["Te", "1a", 0.3354, 0.6668, 0.0027], ["Te", "1a", 0.6778, 0.3515, 0.5004], ["O", "1a", 0.0052, 0.0006, 0.6994], ["O", "1a", 0.0049, 0.0113, 0.1869], ["O", "1a", 0.0461, 0.5413, 0.1349], ["O", "1a", 0.1646, 0.8166, 0.8979], ["O", "1a", 0.1741, 0.3342, 0.9047], ["O", "1a", 0.343, 0.6784, 0.3742], ["O", "1a", 0.3444, 0.1761, 0.4017], ["O", "1a", 0.486, 0.9735, 0.1425], ["O", "1a", 0.5116, 0.5494, 0.1311], ["O", "1a", 0.535, 0.0793, 0.636], ["O", "1a", 0.5559, 0.5444, 0.6282], ["O", "1a", 0.6492, 0.8211, 0.8943], ["O", "1a", 0.6953, 0.3795, 0.8693], ["O", "1a", 0.8276, 0.1693, 0.4045], ["O", "1a", 0.8357, 0.6679, 0.3864], ["O", "1a", 0.9801, 0.5341, 0.6276]], "relaxed_in": "r²SCAN+U (U = 3 eV on Cu and 1 eV on Cr)", "starting_structure": "a calculated one from the Alexandria database"}, "values": {"sites": {"Li1": {"Vzz_1e21_V_per_m2": -0.126, "asymmetry": 0.1, "isotope": "7Li", "quadrupole_coupling_size_MHz": 0.122, "highest_NQR_line_MHz": 0.061}, "Li2": {"Vzz_1e21_V_per_m2": -0.113, "asymmetry": 0.61, "isotope": "7Li", "quadrupole_coupling_size_MHz": 0.109, "highest_NQR_line_MHz": 0.058}, "Li3": {"Vzz_1e21_V_per_m2": 0.053, "asymmetry": 0.52, "isotope": "7Li", "quadrupole_coupling_size_MHz": 0.051, "highest_NQR_line_MHz": 0.027}, "Li4": {"Vzz_1e21_V_per_m2": 0.084, "asymmetry": 0.25, "isotope": "7Li", "quadrupole_coupling_size_MHz": 0.082, "highest_NQR_line_MHz": 0.041}, "Cu1": {"Vzz_1e21_V_per_m2": 16.6, "asymmetry": 0.48, "Vzz_axis": "towards a neighbouring O", "isotope": "63Cu", "quadrupole_coupling_size_MHz": 88.2, "highest_NQR_line_MHz": 45.7}, "Cu2": {"Vzz_1e21_V_per_m2": -17.4, "asymmetry": 0.57, "Vzz_axis": "at 90° to its shortest bond (to O)", "isotope": "63Cu", "quadrupole_coupling_size_MHz": 92.7, "highest_NQR_line_MHz": 48.8}, "Cu3": {"Vzz_1e21_V_per_m2": -15.8, "asymmetry": 0.74, "Vzz_axis": "at 87° to its shortest bond (to O)", "isotope": "63Cu", "quadrupole_coupling_size_MHz": 84.1, "highest_NQR_line_MHz": 45.7}, "Cr1": {"Vzz_1e21_V_per_m2": -8.21, "asymmetry": 0.26, "isotope": "53Cr", "quadrupole_coupling_size_MHz": 29.8, "highest_NQR_line_MHz": 15.1}, "Cr2": {"Vzz_1e21_V_per_m2": -7.84, "asymmetry": 0.32, "isotope": "53Cr", "quadrupole_coupling_size_MHz": 28.4, "highest_NQR_line_MHz": 14.5}, "Cr3": {"Vzz_1e21_V_per_m2": 8.92, "asymmetry": 0.19, "isotope": "53Cr", "quadrupole_coupling_size_MHz": 32.4, "highest_NQR_line_MHz": 16.3}, "Te1": {"Vzz_1e21_V_per_m2": 5.52, "asymmetry": 0.68}, "Te2": {"Vzz_1e21_V_per_m2": -5.44, "asymmetry": 0.36}, "O1": {"Vzz_1e21_V_per_m2": -3.47, "asymmetry": 0.29, "isotope": "17O", "quadrupole_coupling_size_MHz": 2.15, "highest_NQR_line_MHz": 0.634}, "O2": {"Vzz_1e21_V_per_m2": -3.59, "asymmetry": 0.58, "isotope": "17O", "quadrupole_coupling_size_MHz": 2.22, "highest_NQR_line_MHz": 0.63}, "O3": {"Vzz_1e21_V_per_m2": 8.93, "asymmetry": 0.42, "isotope": "17O", "quadrupole_coupling_size_MHz": 5.53, "highest_NQR_line_MHz": 1.61}, "O4": {"Vzz_1e21_V_per_m2": 13.2, "asymmetry": 0.35, "isotope": "17O", "quadrupole_coupling_size_MHz": 8.18, "highest_NQR_line_MHz": 2.4}, "O5": {"Vzz_1e21_V_per_m2": 11.0, "asymmetry": 0.56, "isotope": "17O", "quadrupole_coupling_size_MHz": 6.8, "highest_NQR_line_MHz": 1.93}, "O6": {"Vzz_1e21_V_per_m2": 2.12, "asymmetry": 0.96, "isotope": "17O", "quadrupole_coupling_size_MHz": 1.31, "highest_NQR_line_MHz": 0.349}, "O7": {"Vzz_1e21_V_per_m2": 12.5, "asymmetry": 0.27, "isotope": "17O", "quadrupole_coupling_size_MHz": 7.76, "highest_NQR_line_MHz": 2.29}, "O8": {"Vzz_1e21_V_per_m2": 7.48, "asymmetry": 0.16, "isotope": "17O", "quadrupole_coupling_size_MHz": 4.63, "highest_NQR_line_MHz": 1.38}, "O9": {"Vzz_1e21_V_per_m2": 9.83, "asymmetry": 0.54, "isotope": "17O", "quadrupole_coupling_size_MHz": 6.08, "highest_NQR_line_MHz": 1.74}, "O10": {"Vzz_1e21_V_per_m2": 9.08, "asymmetry": 0.34, "isotope": "17O", "quadrupole_coupling_size_MHz": 5.62, "highest_NQR_line_MHz": 1.65}, "O11": {"Vzz_1e21_V_per_m2": 7.62, "asymmetry": 0.53, "isotope": "17O", "quadrupole_coupling_size_MHz": 4.71, "highest_NQR_line_MHz": 1.35}, "O12": {"Vzz_1e21_V_per_m2": 12.7, "asymmetry": 0.39, "isotope": "17O", "quadrupole_coupling_size_MHz": 7.86, "highest_NQR_line_MHz": 2.29}, "O13": {"Vzz_1e21_V_per_m2": 4.93, "asymmetry": 0.71, "isotope": "17O", "quadrupole_coupling_size_MHz": 3.05, "highest_NQR_line_MHz": 0.847}, "O14": {"Vzz_1e21_V_per_m2": 12.5, "asymmetry": 0.2, "isotope": "17O", "quadrupole_coupling_size_MHz": 7.75, "highest_NQR_line_MHz": 2.31}, "O15": {"Vzz_1e21_V_per_m2": 12.0, "asymmetry": 0.46, "isotope": "17O", "quadrupole_coupling_size_MHz": 7.43, "highest_NQR_line_MHz": 2.15}, "O16": {"Vzz_1e21_V_per_m2": 9.72, "asymmetry": 0.78, "isotope": "17O", "quadrupole_coupling_size_MHz": 6.02, "highest_NQR_line_MHz": 1.65}}}, "ground_state": {"method": "r²SCAN+U", "program": "dft", "energy_above_hull_meV_per_atom": 29, "magnetic_order": "ferrimagnetic", "kind_of_order_is_decided_in_this_method": false}, "notes_on_the_results": {"notes": ["By Löwdin's projections, Cu1's d orbitals hold 9.28 electrons, and dxy + dx²−y² − (dxz + dyz)/2 − dz² is +0.66, with z along the axis of Vzz; Cu2's d orbitals hold 9.26 electrons, and dxy + dx²−y² − (dxz + dyz)/2 − dz² is −0.64, with z along the axis of Vzz; Cu3's d orbitals hold 9.28 electrons, and dxy + dx²−y² − (dxz + dyz)/2 − dz² is −0.59, with z along the axis of Vzz. These counts move charge from anions to cations, so they compare only between sites with like neighbours, and to about 0.03 electron. A positive imbalance makes Vzz more positive, but uneven p orbitals, which aren't counted, often outweigh it.", "Where the asymmetry is near 1, Vzz's sign and axis say little.", "The remaining notes are on the crystal's structure and ground state.", "The crystal's relaxation began in space group Cm with 28 atoms in the primitive cell, and didn't keep that symmetry.", "The magnetic order is undecided, since the runs disagree on how the lowest states rank.", "Against the structure on which the magnetic orders were first compared, the lowest one's relaxation shifts atoms by up to 0.11 Å.", "The electrons with a U may settle in several states, and this is the lowest that a search found in this cell."]}, "run_times": {"this_property": ["r²SCAN+U single point with electric field gradients (28 atoms, 320 k-points, spin-polarised): 8.0 min on 16 vCPUs (Intel Xeon).", "r²SCAN+U single point (28 atoms, 320 k-points, spin-polarised): 13 min on 16 vCPUs (Intel Xeon).", "Together these used 5.5 vCPU-hours."]}}